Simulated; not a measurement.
{"formula": "Rb2Ag2ThTe4", "space_group": "C2/m", "property": "band gap", "method": {"name": "HSE06, without phonons or spin–orbit coupling, but for the values that name the coupling", "program": "dft", "known_error": "In our tests on 80 compounds of Cu or Ag, HSE06 missed the measured gap by 0.35 eV on average, and was usually too narrow."}, "notes": ["The change that spin–orbit coupling makes to the gap is from HSE06 made self-consistent with it."], "values": {"band_gap_eV": 1.19, "gap_type": "direct", "valence_top_at": "Γ", "conduction_bottom_at": "Γ", "least_direct_gap_eV": 1.19, "band_gap_with_spin_orbit_eV": 1.09, "least_direct_gap_with_spin_orbit_eV": 1.09}, "structure": {"cell": {"a": 16.466, "b": 4.545, "c": 8.642, "beta": 109.68}, "sites": [["Rb", "4i", 0.135, 0, 0.5706], ["Ag", "4i", 0.3157, 0, 0.0103], ["Th", "2a", 0, 0, 0], ["Te", "4i", 0.1981, 0, 0.1963], ["Te", "4i", 0.4853, 0, 0.2427]], "relaxed_in": "r²SCAN+rVV10", "starting_structure": "a calculated one from the Alexandria database"}, "ground_state": {"method": "r²SCAN+rVV10", "program": "dft", "energy_above_hull_meV_per_atom": 0, "band_gap_eV": 0.93, "band_gap_with_spin_orbit_eV": 0.87, "magnetic_order": "none"}, "run_times": {"this_property": ["HSE06 single point with band energies (9 atoms, 72 k-points, bands at 2 k-points): 47 s on 16 vCPUs (Intel Xeon).", "HSE06 single point, 2 runs (9 atoms): 17 s (16 k-points) and 49 s (72 k-points) on 16 vCPUs (Intel Xeon).", "HSE06+SOC single point (9 atoms, 16 k-points): 48 s on 16 vCPUs (AMD EPYC).", "Together these used 43 vCPU-minutes."]}}